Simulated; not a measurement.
{"fragment": "AlBrI", "formula": "AlBrI", "face": "Al₃Ti(110)", "about": "Part of a network of reactions for the thermal atomic layer deposition of Al3Ti on itself. The slab was cut from the crystal at rev-vdW-DF2's lattice (a = 3.833, c = 8.610 Å), and is 8.1 Å thick, with its lowest 57% of atoms held and Al outermost. In rev-vdW-DF2 it had the lowest surface energy of 23 endings of 9 low-index faces that aren't polar, each in its smallest cell, at chemical potentials midway between those of the film's equilibria with its two neighbouring solids. In rev-vdW-DF2's tests of this slab with Cl, CO and an adatom, a finer k-mesh than the energies' moved an energy of adsorption by up to 0.03 eV (1.9%), a wider cell (where the site was the same) by 0.007 eV (0.5%), and more held layers by 0.07 eV (4.5%), where the percentages are of those energies' mean size.", "method": "Plane-wave PAW DFT. rev-vdW-DF2 made the structures and vibrations, from starts that learned potentials proposed, and r²SCAN+rVV10, optB88-vdW and RPBE are single points on those structures. optB88-vdW is close kin to rev-vdW-DF2, so their agreement shows little, and RPBE has no dispersion, so it binds large fragments too weakly. A star marks what is adsorbed. Each fragment is alone in its cell on a clean face, where a film that grows is crowded and rough. Energies are electronic, with no zero-point energy unless they say so. The slab is Al66Ti18, with its lowest 48 atoms held, in a cell of 1.40 nm² by 25 Å, with a dipole correction. Its k-mesh is 2×2 shifted for structures and 3×3 shifted for energies, which are extrapolated from a Gaussian smearing of 0.2 eV. Each energy had a search for lower electronic states. rev-vdW-DF2's also tested for a magnet, and the other methods have spin only where it found one. Free molecules and solids were relaxed in rev-vdW-DF2 too, in cells and meshes of their own, and each method has one cutoff for them and the slab. Atoms count as bonded within 1.22 times the sum of their covalent radii plus 0.1 Å, and hollows of different stacking aren't told apart. Wavenumbers are with the slab held still, so by the reduced mass the stretch of a bond to one of its atoms is too low, by up to about half where that atom is much the lighter.", "search": "The learned potential PET-MAD relaxed 112 starts, which were made by docking it at random sites. It then tried 64 changes to the lowest. Another learned potential relaxed 144 more starts. DFT relaxed 3 of the proposed structures.", "known_errors": ["Against 9 binding energies of H, O and small molecules on Ru, Rh and Ir, derived from measurements, the mean absolute error was 0.33 eV (29% of the mean size) in rev-vdW-DF2, 0.49 (43%) in r²SCAN+rVV10, 0.33 (29%) in optB88-vdW and 0.29 (25%) in RPBE. In rev-vdW-DF2, all of them were too strong. RPBE's error is mostly that of NH₃ and two alkanes, which it binds too weakly or not at all. In rev-vdW-DF2, 7 differences between them of over 0.2 eV (0.61 on average) were 25% off, and 100% had the right sign. So rev-vdW-DF2 missed our pass mark (0.2 eV and 25%, with differences under 50% off and 85% right in sign). Trends between faces are barely tested. No measured case had a halogen, a precursor or a large ligand, or was on Mo or a compound.", "In all 26 whole reactions that were checked against tabulated enthalpies (of metal halides, carbonyls and RuO₄), all four methods put the way from the gaseous precursor to the film too far uphill, by a mean 1.6 to 1.9 eV a molecule (47% to 57% of the mean size). Their spread doesn't show this error, and how it's shared among the steps is unknown.", "A random 75 early fragments were searched again, about three times as hard and from another seed. In rev-vdW-DF2 that found a state over 0.1 eV lower (3% of a mean formation energy) in 6 of them, by at most 0.8 eV. The larger ones among them had had about 50 to 65 starts on PET-MAD, where later ones have 112."], "first_starts_that_became_something_else_on_PET-MAD": {"AlBr* + I*": 12, "Al* + Br* + I*": 1, "AlI* + Br*": 1}, "formation_energy_eV": {"reaction": "Al(solid) + HBr(g) + HI(g) → AlBrI* + H2(g)", "rev-vdW-DF2": -3.59, "r²SCAN+rVV10": -3.73, "optB88-vdW": -3.74, "RPBE": -2.94, "range": "0.80 eV, 23% of their mean size (0.15 eV without RPBE)", "signs": "agree"}, "in_rev-vdW-DF2": {"bonded": "Al to 4 Al and 1 Ti; Br to 1 Al; I to 1 Al", "bonds_to_the_slab_Å": {"Al1–Ti(s)": [2.58], "Al1–Al(s)": [2.89, 2.89, 2.89, 2.92], "Br2–Al(s)": [2.75], "I3–Al(s)": [3.0]}, "own_bonds_Å": {"Al1–Br2": 2.43, "Al1–I3": 2.64}, "bader_charge_e": -0.72, "bader_charges_e": {"Al1": 0.77, "Br2": -0.79, "I3": -0.7}, "work_function_eV": {"clean": 4.3, "with_it": 4.49}, "d_band_centre_of_the_bonded_atoms_when_clean_eV": 1.23, "largest_move_of_a_slab_atom_Å": 0.1, "wavenumbers_cm-1": "22 33 35 70 79 112 147 301 327", "structure_Å": "Al1 0.00 0.00 1.30; Br2 -1.29 1.50 2.71; I3 1.33 -1.56 2.97; Ti(s) 0.01 -0.01 -1.28; Al(s) -1.37 -2.17 -0.03; Al(s) 1.40 2.15 -0.04; Al(s) 1.43 -2.22 0.05; Al(s) -1.41 2.20 0.05"}, "run_times": ["a search for a fragment's poses with the learned potential PET-MAD (87 atoms): 313 s on 16 vCPUs (AMD EPYC).", "relaxations with a learned potential, and not DFT (87 atoms): 20 s on one shared H100.", "rev-vdW-DF2 relaxation of a slab, 4 runs (84 to 87 atoms): 22 to 77 s each on 16 vCPUs (AMD EPYC).", "rev-vdW-DF2 single point on a slab, with a search for lower electronic states, 3 runs (84 to 87 atoms): 16 to 228 s each on 16 vCPUs (AMD EPYC).", "r²SCAN+rVV10 single point on a slab, with a search for lower electronic states, 2 runs (84 to 87 atoms): 87 to 103 s each on 16 vCPUs (AMD EPYC).", "optB88-vdW single point on a slab, with a search for lower electronic states, 2 runs (84 to 87 atoms): 23 to 53 s each on 16 vCPUs (AMD EPYC).", "RPBE single point on a slab, with a search for lower electronic states, 2 runs (84 to 87 atoms): 21 to 24 s each on 16 vCPUs (AMD EPYC).", "rev-vdW-DF2 force constants of an adsorbate by finite differences in the DFT code (87 atoms): 163 s on 16 vCPUs (AMD EPYC)."]}